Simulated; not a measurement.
{"formula": "Rb2HgSe2", "space_group": "Ibam", "property": "relaxed structure and formation energy", "method": {"name": "r²SCAN+rVV10", "program": "dft"}, "notes": ["A learned potential took the relaxation's first steps, and DFT finished it. No distortion of lower symmetry was looked for, except any that an order of spins or orbitals brings, so the crystal may be unstable against one.", "The values with spin–orbit coupling rest on a further run, with no atom moved. All the others leave it out.", "The hull is built from a list of measured and predicted phases of these elements, in the same method. Most of those were relaxed by a learned potential and then loosely by DFT, which in a few left the potential's cell as it was.", "The formation energy is relative to bcc Rb, solid Hg and trigonal Se.", "The gap in r²SCAN+rVV10 is typically 20 to 30% too narrow, by our tests."], "structure": {"cell": {"a": 7.201, "b": 13.849, "c": 6.979}, "sites": [["Rb", "8j", 0.1776, 0.3569, 0], ["Hg", "4a", 0, 0, 0.25], ["Se", "8j", 0.1995, 0.1083, 0]], "relaxed_in": "r²SCAN+rVV10", "before_relaxation": {"source": "a calculated one from the Alexandria database", "space_group": "Ibam", "cell": {"a": 7.342, "b": 13.98, "c": 7.231}, "sites": [["Rb", "8j", 0.1753, 0.3572, 0], ["Hg", "4a", 0, 0, 0.25], ["Se", "8j", 0.197, 0.107, 0]]}}, "values": {"formation_energy_eV_per_atom": -0.995, "energy_above_hull_meV_per_atom": 8, "cohesive_energy_eV_per_atom": 2.56, "band_gap_eV": 1.72, "gap_is_direct": true, "least_direct_gap_eV": 1.72, "density_g_per_cm3": 5.05, "volume_Å3_per_atom": 34.8, "magnetic_order": "none", "formation_energy_with_spin_orbit_eV_per_atom": -1.001, "band_gap_with_spin_orbit_eV": 1.63, "least_direct_gap_with_spin_orbit_eV": 1.63, "dimensions_of_bonding": 3, "is_polar": false, "nearest_neighbours_Å": {"Hg–Se": 2.71, "Rb–Se": 3.45}, "neighbours": {"Rb": "6 Se at 3.45 to 3.79 Å and 2 Hg at 3.52 Å [RbSe₆ octahedron, angles 68 to 103°]", "Hg": "4 Se at 2.71 Å, 2 Hg at 3.49 Å and 4 Rb at 3.52 Å [HgSe₄ tetrahedron, angles 100 to 116°]", "Se": "2 Hg at 2.71 Å (80° apart) and 6 Rb at 3.45 to 3.79 Å"}, "lowest_mixture_of_other_formulas": [{"formula": "Rb6HgSe4", "space_group": "P6_3mc", "share_of_atoms": 0.55, "formation_energy_eV_per_atom": -1.179, "structure_is_from": "the Materials Project"}, {"formula": "Rb2Hg3Se4", "space_group": "Ibam", "share_of_atoms": 0.45, "formation_energy_eV_per_atom": -0.714, "structure_is_from": "the Materials Project"}], "energy_above_that_mixture_meV_per_atom": -25}, "notes_on_the_results": {"notes": ["Through its 4 Se, Hg shares edges with 2 Hg. That count leaves out Rb.", "The crystal lies 8 meV per atom above another structure of this formula, one built by analogy with a form of Cs₂HgSe₂, in space group Pbam. That structure has a formation energy of −1.003 eV per atom and 36.0 Å³ per atom, and is listed with 10 atoms in its primitive cell. On its own mesh of k-points, that structure's gap is 2.1 eV in r²SCAN+rVV10.", "The relaxed crystal is itself among the listed phases, one from our own calculations.", "No moments survive from a start with parallel spins.", "The band gap is direct, at Γ."], "on_the_method": {"known_error": "On compounds with a large volume per atom in our tests, it missed measured formation enthalpies by 0.06 eV per atom and volumes by 1.7% on average. Its competing phases and elements may have used any of our builds. Put on one zero, their energies agreed within 0.13 meV per atom in nine of ten, but about one magnetic run in fifty ended in another state."}}, "run_times": {"relaxation_and_ground_state": ["The learned potential PET-MAD, first guess at the structure, which DFT may not use (10 atoms): 10 s on 4 vCPUs (AMD EPYC).", "r²SCAN+rVV10 single point, 3 runs (10 atoms): from 12 s (16 k-points) to 21 s (135 k-points) on 4 vCPUs (Intel Xeon), summing to 53 s.", "r²SCAN+rVV10 relaxation (10 atoms, 32 k-points, 5 steps): 26 s on 4 vCPUs (Intel Xeon).", "r²SCAN+rVV10 single point with band energies (10 atoms, 32 k-points, bands at 60 k-points): 16 s on 16 vCPUs (Intel Xeon).", "r²SCAN+rVV10 single point with band energies (10 atoms, 32 k-points, bands at 4 k-points): 14 s on 4 vCPUs (Intel Xeon).", "r²SCAN+rVV10+SOC single point with band energies (10 atoms, 16 k-points, bands at 9 k-points): 9 s on 16 vCPUs (Intel Xeon).", "Together these used 14 vCPU-minutes."]}}